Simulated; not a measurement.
{"property": "capture of carriers at a defect's level", "host": "wurtzite GaN", "formula": "GaN", "space_group": "P6_3mc", "defect": "B on a site of Ga next to an interstitial F", "symbol": "B_Ga–F_i", "level": "(0/-1)", "method": "Every value is calculated by DFT, and not measured, in our plane-wave PAW DFT code. Each is under its method's name: the screened hybrid HSE06; DD-r²SCAN, which is r²SCAN with a share of 1/ε∞ = 0.184 of unscreened exact exchange; the middle-range hybrid HISS; or plain r²SCAN, whose gap is too narrow. The cell has 156 sites, on r²SCAN's lattice, with one mean-value k-point and smooth cutoffs centred on 510 eV (HSE06 and HISS) and 570 eV (DD-r²SCAN and r²SCAN). Each charge's start came from a search of many sites, shapes and spins in r²SCAN and HSE06, on an earlier build. HSE06 relaxed those starts. To find two states that a downhill path joins, one charge's structure is then given the other charge and relaxed. Each method relaxed both states at those spins, and followed each along the line through the minima, with closed shells kept unpolarised. Lower electronic states were searched for at both minima's structures, and not at the other points. The points take a looser SCF tolerance than the default, which moved a test's energy by under 0.2 meV. Where the carrier leaves its orbital on the defect, the difference of the two curves is extended as a straight line. Levels have Kumagai and Oba's correction (Phys. Rev. B 89, 195205), and count from that method's own band edges. The ions beyond the cell are added, as a second vibration that a point charge displaces, to the relaxation energies, Huang–Rhys factors, light, barriers and cross-sections. Cross-sections follow Alkauskas, Yan and Van de Walle (Phys. Rev. B 90, 075202), on each method's anharmonic curves. All take HSE06's electron–phonon coupling with the bands within 26 meV of the edge, uncorrected for the cell's charge, and a point charge's Sommerfeld factor at HSE06's harmonic mean mass. That analysis is by our own code. There is no spin–orbit coupling, dispersion term, vibrational entropy or narrowing of the gap by vibrations.", "lab_check": {"result": "This kind missed most of the marks that were set before it was compared with measurements. Only its levels passed. The figures are HSE06's, mostly for Si, Ge and GaN, and no gate oxide or silicon nitride was checked.", "levels": "Passed in HSE06 and DD-r²SCAN, and missed in the other two. 55 of 57 were found, and missed by 0.13 eV on average (10% of the gap), and by up to 0.67. DD-r²SCAN's missed by 0.13, HISS's by 0.18 and r²SCAN's by 0.28. Differences within a host missed by 0.14 eV, which is 90% of their mean size, though those over 0.2 eV had the right sign in 93% of pairs. The only three in oxides (Ga₂O₃ and ZnO) were all about 0.4 eV too shallow (34 to 71% of their depth). HSE06's gaps of GaN and AlN are 8% too narrow, and the other hybrids' 5 to 16% too wide. Oxides' gaps may be further off.", "relaxation_energies": "Missed. 20 were too large by 0.17 eV on average (53% of the measured mean), as an offset and not a factor, and the other hybrids' were larger still. In GaN about 0.07 eV of that comes from how the measured ones are defined. Changes within a host were good to 28%, and those over 0.1 eV had the right sign in 96% of pairs. Ten phonon energies were 37% too low, largely as they leave out the ions beyond the cell.", "light": "Missed. All 16 energies were too low, by 0.45 eV on average (17%; DD-r²SCAN's missed by 12% and HISS's by 11%) and by up to 1.3 in ZnO, though changes over 0.2 eV within a host all had the right sign. Ten widths in GaN were within 11% on average, but their order was unreliable.", "cross_sections": "Missed badly. 30 of 44 got a value. The 16 that release under three times their relaxation energy were off by a median factor of 10, and by up to 10⁵. The other 14 were off by a median factor of about 6,000, and by up to 10¹⁰ or more, nearly all too low, as were all 7 at attractive centres.", "barriers": "Missed. The cross-sections' own had a value for only 11, which missed by 0.02 eV on average, or as much as their size. Of the 16 classical barriers on the curves, 8 were under 0.1 eV, and the rest were 0.12 to 2.3 eV. So a high barrier or a small cross-section here doesn't show that the real capture is slow."}, "known_error": "A random sample, of 69 levels of 25 defects, was repeated in HSE06 in a cell about twice as large, at one k-point. In gaps over 2 eV the levels moved by 0.3% of the gap on average, the relaxation energies by 1.5% of their mean and the barriers by 5% of theirs. In narrower gaps those were 1.3%, 7% and 27%, the last mostly in a few cases. Cross-sections typically moved under twofold, but at worst by over 10⁵ (in Ge). By the later, fuller set of those repeats, about one in nine distances between the minima, and one in seven Huang–Rhys factors, moved by 10% or more. Searching 26 crossings in all coordinates changed their barriers by about 20% of their mean, and lowered 5 by over 0.1 eV. In a small cell, VASP's HSE06 repeated 172 sums of the two relaxation energies to 0.3% of their mean in the wider gaps, and to 0.5% in the narrower. In one more it ended in another electronic state, and was 55% higher. A barrier that rests on an extended curve is rough. Searching 61 defects again, with three times the random moves, found a lower state at 7 of their 183 stable charges (4%).", "definitions": "Q is the mass-weighted distance along the straight line from the higher charge's minimum (x = 0) to the lower's (x = 1). A charge's relaxation energy is its energy at the other's structure above its own minimum. Its phonon energy is from the cell's curvature along Q about that minimum, and its Huang–Rhys factor counts the phonons in its relaxation. A barrier on the curves is the least classical energy at which the two states meet, with the carrier at its band's edge. Tunnelling or a crossing off the line can make a real activation energy far lower, and a repulsive centre's field adds to it. Marcus's is (released − λ)²/4λ, for the mean relaxation energy λ, where the two are within twofold. A capture is inverted if it releases more than the final charge's relaxation energy. Light's energies are vertical ones, between the level and that band's edge. They're given where they lie in the gap and both charges keep the carrier on the defect, and don't show that it glows. A width is at half height, for a Gaussian. It takes one vibration along the line for all those in the cell, and so is narrower than they would give wherever soft and stiff ones both take part. A cross-section is for direct capture by many phonons alone, into one final structure, and is the coefficient over √(3kT/m), with the density-of-states mass. It leaves out capture through excited or hydrogen-like states, other vibrations, Auger capture and light, so a real one can be far larger. The carrier is taken to be in its band, though many oxides trap holes by themselves. A host's atom between the sites, with an empty site beside it, has sometimes just swung aside by about 1 Å, with its bonds whole. A small v is a vacancy.", "notes_with_values_in_HSE06_unless_they_name_another_method": ["Some of these results are doubtful; see the notes after them."], "band_gap_eV": {"HSE06": 3.21, "DD-r²SCAN": 3.69, "HISS": 4.06, "r²SCAN": 2.36}, "level_above_valence_band_eV": {"HSE06": 1.73, "DD-r²SCAN": 2.04, "HISS": 2.2, "r²SCAN": 1.23}, "distance_between_the_minima_u½Å": {"HSE06": 2.1, "DD-r²SCAN": 2.17, "HISS": 2.27, "r²SCAN": 1.98}, "longest_move_of_an_atom_Å": {"HSE06": 0.19, "DD-r²SCAN": 0.2, "HISS": 0.21, "r²SCAN": 0.18}, "part_of_each_relaxation_energy_from_ions_beyond_the_cell_eV": 0.14, "states": [{"charge": 0, "net_spin_μB": 1, "structure_in_HSE06": "One B lies 0.45 Å from a 4-fold site of Ga, with 1 F at 1.37 Å and 3 N at 1.62 to 1.63 Å. One F lies 0.92 Å from a 4-fold site of Ga, with 1 B at 1.37 Å and 4 N at 1.98 to 2.33 Å. Those two atoms are 1.37 Å apart.", "relaxation_energy_eV": {"HSE06": 0.9, "DD-r²SCAN": 0.97, "HISS": 1.12, "r²SCAN": 0.75}, "phonon_energy_meV": {"HSE06": 39, "DD-r²SCAN": 40, "HISS": 41, "r²SCAN": 38}, "Huang_Rhys_factor": {"HSE06": 21.0, "DD-r²SCAN": 22.0, "HISS": 26.0, "r²SCAN": 17.0}}, {"charge": -1, "net_spin_μB": 0, "structure_in_HSE06": "One N lies between the sites, with 4 Ga at 1.87 to 1.96 Å and 1 F at 2.17 Å. One B lies 0.44 Å from a 4-fold site of Ga, with 1 F at 1.36 Å and 3 N at 1.63 Å. One F lies 0.92 Å from a 4-fold site of Ga, with 1 B at 1.36 Å, 4 N at 2.17 to 2.33 Å and 3 Ga at 2.61 to 2.63 Å. A 4-fold site of N is empty, 1.13 Å from the N, 2.39 Å from the B and 1.03 Å from the F.", "relaxation_energy_eV": {"HSE06": 1.23, "DD-r²SCAN": 1.3, "HISS": 1.4, "r²SCAN": 1.11}, "phonon_energy_meV": {"HSE06": 51, "DD-r²SCAN": 51, "HISS": 51, "r²SCAN": 51}, "Huang_Rhys_factor": {"HSE06": 23.0, "DD-r²SCAN": 24.0, "HISS": 26.0, "r²SCAN": 21.0}}], "electron_capture": {"reaction": "B_Ga–F_i(0) + e⁻ → B_Ga–F_i(-1)", "centre": "neutral", "energy_released_eV": {"HSE06": 1.48, "DD-r²SCAN": 1.65, "HISS": 1.86, "r²SCAN": 1.13}, "barrier_on_the_curves_eV": {"HSE06": 0.01, "DD-r²SCAN": 0.02, "HISS": 0.04, "r²SCAN": 0.0}, "Marcus's_barrier_eV": {"HSE06": 0.04, "DD-r²SCAN": 0.06, "HISS": 0.07, "r²SCAN": 0.01}, "emitted_light_eV": {"HSE06": 0.25, "DD-r²SCAN": 0.35, "HISS": 0.46}, "absorbed_light_that_frees_the_carrier_eV": {"HSE06": 2.38, "DD-r²SCAN": 2.62, "HISS": 2.98, "r²SCAN": 1.88}, "doubts_on_the_cross_section": "The coupling along the line is very weak, as it is where symmetry forbids it, so other vibrations, or a band just past the edge, may carry the capture.", "direct_multiphonon_cross_section_at_300_K_cm²": {"HSE06": 2.6e-17, "DD-r²SCAN": 2.1e-17, "HISS": 1.5e-17, "r²SCAN": 2.9e-17}, "its_range_among_the_hybrids_in_decades": 0.2, "in_HSE06": {"coupling_eV_per_u½Å": 0.0029, "coupling_taken_at": "B_Ga–F_i(-1)", "Sommerfeld_factor_at_300_K": 1.0, "coefficient_at_300_K_cm³_per_s": 6.8e-10, "cross_section_cm²": {"150 K": 3.7e-17, "450 K": 2.1e-17}, "its_activation_energy_near_300_K_eV": -0.01}}, "hole_capture": {"reaction": "B_Ga–F_i(-1) + h⁺ → B_Ga–F_i(0)", "centre": "attractive", "energy_released_eV": {"HSE06": 1.73, "DD-r²SCAN": 2.04, "HISS": 2.2, "r²SCAN": 1.23}, "barrier_rests_on_an_extended_curve_in": "HISS", "Marcus's_barrier_eV": {"HSE06": 0.11, "DD-r²SCAN": 0.18, "HISS": 0.18, "r²SCAN": 0.02}, "emitted_light_eV": {"HSE06": 0.84, "DD-r²SCAN": 1.07, "HISS": 1.08, "r²SCAN": 0.49}, "its_width_at_0_K_eV": {"HSE06": 0.43, "DD-r²SCAN": 0.44, "HISS": 0.48, "r²SCAN": 0.39}, "absorbed_light_that_frees_the_carrier_eV": {"HSE06": 2.96, "DD-r²SCAN": 3.34, "HISS": 3.6, "r²SCAN": 2.35}, "doubts_on_the_cross_section": "The coupling along the line is very weak, as it is where symmetry forbids it, so other vibrations, or a band just past the edge, may carry the capture. An attractive centre often captures much faster through its hydrogen-like states.", "direct_multiphonon_cross_section_at_300_K_cm²": {"HSE06": 2.2e-19, "DD-r²SCAN": 6.1e-21, "HISS": 1.9e-20, "r²SCAN": 1.2e-17}, "its_range_among_the_hybrids_in_decades": 1.6, "in_HSE06": {"coupling_eV_per_u½Å": 0.0012, "coupling_taken_at": "B_Ga–F_i(0)", "Sommerfeld_factor_at_300_K": 12.0, "coefficient_at_300_K_cm³_per_s": 2.2e-12, "cross_section_cm²": {"150 K": 2.6e-19, "450 K": 2.9e-19}, "its_activation_energy_near_300_K_eV": 0.01}}, "agreement_between_methods": {"the_level_lies": {"in the gap's upper half": "HSE06, DD-r²SCAN, HISS and r²SCAN"}, "the_lower_barrier_on_the_curves_is": {"the electron's": "HSE06, DD-r²SCAN, HISS and r²SCAN"}, "the_electron's_capture_is": {"inverted": "HSE06, DD-r²SCAN, HISS and r²SCAN"}, "the_hole's_capture_is": {"inverted": "HSE06, DD-r²SCAN, HISS and r²SCAN"}, "range_of_λ_among_the_hybrids_as_percent_of_its_mean": 17}, "atoms_in_HSE06": {"orbital_that_takes_the_carrier": "By Löwdin's projections at x = 0.5 and one k-point, which can make like atoms differ, it has 58% on N4 (mostly p), 6% on N6 (mostly p), 6% on N5 (mostly p) and 6% on N7 (mostly p), and 6% on the half of the atoms that is furthest from the defect.", "bonds_and_near_distances_that_change_most_Å_from_0_to_-1": ["N4–Ga1 2.319 → 1.963", "Ga1–N8 1.961 → 2.062", "Ga1–N7 1.984 → 2.043", "Ga1–N6 1.979 → 2.035", "Ga1–N5 1.979 → 2.034", "N7–Ga2 1.917 → 1.880"], "columns": "atom | place at x = 0, in Å from the defect's middle | move to x = 1, in Å | moments at x = 0 and 1, in μB | Bader charges likewise", "nearest_atoms": ["B1 | 0.01 0.01 -0.69 | 0.00 0.00 0.02 | 0.01 0.00 | 2.28 2.27", "F1 | -0.01 -0.01 0.69 | 0.01 0.01 0.00 | 0.07 0.00 | -0.89 -0.92", "N1 | 1.39 0.81 -0.99 | 0.00 0.00 0.00 | 0.00 0.00 | -1.79 -1.79", "N2 | -1.37 0.81 -1.00 | 0.00 0.00 0.00 | 0.00 0.00 | -1.79 -1.79", "N3 | 0.01 -1.59 -1.00 | 0.00 0.00 0.00 | 0.00 0.00 | -1.79 -1.79", "N4 | 0.02 0.01 2.66 | 0.00 0.00 0.19 | 0.66 0.00 | -1.22 -1.63", "N5 | 0.02 -1.90 4.47 | 0.00 -0.10 0.02 | 0.04 0.00 | -1.68 -1.71", "N6 | -1.65 0.96 4.47 | -0.08 0.05 0.02 | 0.04 0.00 | -1.68 -1.71", "N7 | 1.68 0.97 4.47 | 0.09 0.05 0.02 | 0.04 0.00 | -1.68 -1.71", "Ga1 | 0.01 0.01 4.98 | 0.00 0.00 -0.16 | 0.03 0.00 | 1.71 1.73", "Ga2 | 1.62 2.81 5.01 | 0.02 0.01 0.00 | 0.00 0.00 | 1.69 1.69", "N8 | 0.01 0.01 6.94 | 0.00 0.00 -0.06 | 0.00 0.00 | -1.69 -1.68"]}, "curves_in_HSE06": {"columns": "x | Q in u½Å | the cell's energy in eV above its own minimum, of B_Ga–F_i(0) | of B_Ga–F_i(-1). Brackets mark a point that the curve leaves out, as one charge's electrons are changing their state there or before it, and a dash one that wasn't obtained.", "points": ["-1.68 | -3.53 | 2.615 | –", "-1.26 | -2.64 | 1.413 | (4.538)", "-0.84 | -1.77 | 0.612 | 3.300", "-0.42 | -0.88 | 0.149 | 2.072", "0.00 | 0.00 | 0.000 | 1.085", "0.25 | 0.52 | 0.050 | 0.636", "0.50 | 1.05 | 0.195 | 0.297", "0.75 | 1.57 | 0.431 | 0.079", "1.00 | 2.10 | 0.754 | 0.000", "1.34 | 2.81 | 1.339 | 0.172", "1.62 | 3.40 | 1.999 | 0.640", "1.88 | 3.95 | (2.873) | 1.448", "2.12 | 4.46 | – | 2.660"]}, "host_crystal": {"primitive_cell_Å": ["3.1839 0.0000 0.0000", "-1.5920 2.7574 0.0000", "0.0000 0.0000 5.1846"], "supercell_matrix": [[3, -1, 1], [-2, -3, 2], [1, -2, -2]], "nearest_image_Å": 12.6, "means_over_directions_in_r²SCAN": {"optical_permittivity": 5.43, "static_permittivity": 9.95, "mean_longitudinal_optical_phonon_meV": 91}, "masses_of_one_band_and_valley_in_HSE06": {"electron": {"density_of_states": 0.2, "harmonic_mean": 0.2}, "hole": {"density_of_states": 1.4, "harmonic_mean": 0.51}}}, "notes_on_the_results": {"notes_with_values_in_HSE06_unless_they_name_another_method": ["This B_Ga–F_i(0) lies 0.10 eV above the lowest that was found at that charge, and so is metastable. The level between the two charges' lowest states is at 1.83 eV from the valence band's edge."]}, "run_times": ["HSE06 relaxation and search for lower electronic states in our DFT code, 4 runs (157 atoms): 24 to 26 s each on one H100.", "HSE06 in our DFT code: both charges' relaxations, the points of both curves, and the searches for lower electronic states (157 atoms): 171 s on one H100.", "HSE06 relaxation of the perfect supercell, and band edges in the primitive cell, in our DFT code (156 atoms): 16 s on one H200.", "HSE06 electron–phonon couplings with the band edges in our DFT code (157 atoms): 132 s on one H100.", "DD-r²SCAN in our DFT code: both charges' relaxations, the points of both curves, and the searches for lower electronic states (157 atoms): 238 s on one H100.", "DD-r²SCAN relaxation of the perfect supercell, and band edges in the primitive cell, in our DFT code (156 atoms): 23 s on one H200.", "HISS in our DFT code: both charges' relaxations, the points of both curves, and the searches for lower electronic states (157 atoms): 267 s on one H100.", "HISS relaxation of the perfect supercell, and band edges in the primitive cell, in our DFT code (156 atoms): 27 s on one H200.", "r²SCAN in our DFT code: both charges' relaxations, the points of both curves, and the searches for lower electronic states (157 atoms): 729 s on 32 vCPUs (Intel Xeon 6975P-C).", "r²SCAN relaxation of the perfect supercell, and band edges in the primitive cell, in our DFT code (156 atoms): 24 s on 32 vCPUs (AMD EPYC)."]}